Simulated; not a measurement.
{"formula": "PdO2", "space_group": "Pnnm", "property": "refractive index and optical absorption", "method": {"name": "r²SCAN by independent particles, moved to HSE06's gap, without excitons, local fields, phonons or spin–orbit coupling", "program": "dft", "known_error": "In our tests on 54 crystals with direct gaps over 1.2 eV, it missed the refractive index measured below the gap by 3% on average, while Abbe numbers were about a quarter too high, and absorption near the edge was often only half the measured."}, "notes": ["The onsets share the error of HSE06's gap. We have no test on such crystals, and in our tests on nine compounds of Pd, Pt or Ir without moments, none an oxide, fluoride or chloride, HSE06 missed the measured gap by 0.3 eV on average, either way.", "Coordinates of k are in the reciprocal axes of the conventional cell."], "caution": "Some of these results are doubtful; see the notes after them.", "structure": {"cell": {"a": 4.499, "b": 4.507, "c": 3.092}, "sites": [["Pd", "2a", 0, 0, 0], ["O", "4g", 0.3599, 0.2576, 0]], "relaxed_in": "r²SCAN", "starting_structure": "a calculated one from the Open Quantum Materials Database"}, "values": {"refractive_index_at_long_wavelengths": 3.84, "electronic_permittivity": 14.7, "refractive_index_at_589_nm": 7.85, "refractive_index_at_589_nm_by_polarisation": {"along a": 7.27, "along b": 8.09, "along c": 8.18}, "birefringence_at_long_wavelengths": 0.14, "birefringence_at_589_nm": 0.914, "abbe_number": null, "onset_of_direct_absorption_at_1_per_μm_eV": 1.87, "onset_above_band_gap_eV": 0.47, "onset_of_direct_absorption_at_10_per_μm_eV": 2.0, "direct_absorption_at_589_nm_per_μm": 28, "efficiency_of_an_ideal_solar_cell_0.5_μm_thick_by_direct_absorption_percent": 17.6}, "ground_state": {"method": "r²SCAN", "program": "dft", "energy_above_hull_meV_per_atom": 0, "magnetic_order": "none"}, "notes_on_the_results": {"notes": ["Every transition is moved up by 1.02 eV, which makes the least direct gap 1.87 eV, as in HSE06. The band gap in HSE06 is 1.40 eV, and without phonons nothing is absorbed between the two.", "The transition across r²SCAN's least direct gap, at a point near k = (0.22, 0.12, 0.49), is weak: its Kane energy 2|p|²/m is 0.06 eV, as a mean over polarisations (0.00 along a, 0.00 along b and 0.19 along c). No transition at that point up to 3.0 eV higher has a mean Kane energy of 1 eV.", "Some polarisation reaches 1 per μm at 1.87 eV, and at 1.98 eV all of them do, a spread of 0.10 eV. By axis, it is first reached at 1.87 eV along a, 1.98 eV along b and 1.87 eV along c.", "Up to 9 eV, the mean ε₂, smoothed, has peaks of 44 at 2.2 eV, 14 at 3.7 eV and 14 at 4.8 eV.", "Light of 589 nm lies above the direct gap, so the index there is the real part of a complex one, which we haven't tested and which can change fast with the wavelength. The mean index doesn't rise from 656 nm to 486, where it is 5.74 and 2.49, so it has no Abbe number.", "Sunlight (AM1.5G) offers 32.9 mA/cm² above the band gap of 1.40 eV, of which a film 500 nm thick on a mirror, with no reflection at its front, absorbs 17.6 by direct transitions. With only the radiative loss of a perfect absorber with that gap, a film's efficiency would be 17.6%. With so indirect a gap a real film also absorbs with a phonon's help, as silicon does, and could be far more efficient. That is as uncertain as the absorption near the edge.", "The shift exceeds the gap that it corrects, so the strength of the absorption near the edge is uncertain.", "The remaining notes are on the crystal's structure and ground state.", "In r²SCAN, a gap as narrow as this crystal's is often half the real one, or less."]}, "run_times": {"this_property": ["HSE06 single point with band energies (6 atoms, 250 k-points, bands at 10 k-points): 14 s on 16 vCPUs (AMD EPYC).", "r²SCAN single point with independent-particle optics, 2 runs (6 atoms, 504 k-points): 10 s (1 k-point for the optics, 19 empty bands) and 3.4 min (26 empty bands) on 4 vCPUs (AMD EPYC).", "Together these used 18 vCPU-minutes."]}}